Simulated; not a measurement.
{"formula": "Y2HfPt4Ga3", "space_group": "P-4m2", "property": "orbital make-up of the electronic states", "method": {"name": "r²SCAN, with Löwdin's projections of the states", "program": "our DFT code", "known_error": "In our tests on 61 crystals, our DFT code and VASP agreed within 0.05 eV on a centre and 1 point on a share nine times in ten, but another choice of orbitals often changes a share by 10 to 60% of itself, and typically moves a centre by 0.1 eV, or by 0.3 for an early metal's d and 0.7 for a metal's p."}, "notes": ["Our DFT code projects the states on free atoms' orbitals, made orthogonal by Löwdin's method, and our own script averages over energy, so counts and shares are approximate.", "A shell's centre is the mean energy of the middle 80% of its filled states, over all its element's atoms, and its marks are the means around their 10% and 90% points. Its count includes its share of the bonds, so a formally empty shell has one too.", "Energies are from the Fermi level, and states are counted down to −12 eV, or −17 for Y 4d, Hf 5d, Ga 4s and Ga 4p. A shell may have gaps between its marks, so its centre is a mean and needn't be a level. Weight in a distant band can pull a mark far out, and the centre too.", "Densities of states are of both spins, and are converged to about 5%, except beside narrow peaks and in dips. Those at the Fermi level are averaged over about 0.1 eV, so beside a steep edge they take in its tail.", "The rest of the states lies in shells that aren't named, such as most elements' outer s, or in no orbital, as between the atoms. Most metals' empty p shells aren't projected on, so their neighbours' counts and shares take in part of that weight.", "The d shell of Y is wide enough to take in part of the neighbours' states, so its weight in the filled states and at the Fermi level can be too high.", "These states are calculated without spin–orbit coupling, which would split Hf 5d and Pt 5d."], "values": {"filled_shells": {"Y 4d": {"electrons_per_atom": 1.9, "centre_eV": -2.73, "lower_mark_eV": -6.8, "upper_mark_eV": -0.3}, "Hf 5d": {"electrons_per_atom": 3.0, "centre_eV": -2.97, "lower_mark_eV": -6.0, "upper_mark_eV": -0.4}, "Pt 5d": {"electrons_per_atom": 8.9, "centre_eV": -4.0, "lower_mark_eV": -5.5, "upper_mark_eV": -2.4}, "Ga 4s": {"electrons_per_atom": 1.2, "centre_eV": -7.29, "lower_mark_eV": -9.2, "upper_mark_eV": -2.1}, "Ga 4p": {"electrons_per_atom": 2.4, "centre_eV": -3.47, "lower_mark_eV": -6.3, "upper_mark_eV": -0.6}}, "states_at_the_fermi_level_per_eV_per_atom": 0.63, "mean_states_per_eV_per_atom_in_ranges_from_the_fermi_level": {"−1.5 to 0 eV": 0.45, "−0.3 to 0 eV": 0.47, "0 to 0.3 eV": 0.66, "0 to 1.5 eV": 0.54}, "shares_at_the_fermi_level_percent": {"Y 4d": 31, "Ga 4p": 23, "Hf 5d": 16, "Pt 5d": 15, "Ga 4s": 2, "the rest": 13}, "states_at_the_fermi_level_per_eV_per_atom_of_its_element": {"Y 4d": 0.97, "Hf 5d": 0.99, "Pt 5d": 0.24, "Ga 4s": 0.045, "Ga 4p": 0.47}}, "structure": {"cell": {"a": 4.093, "c": 11.314}, "sites": [["Y", "2g", 0, 0.5, 0.2656], ["Hf", "1a", 0, 0, 0], ["Pt", "1c", 0.5, 0.5, 0.5], ["Pt", "1d", 0, 0, 0.5], ["Pt", "2g", 0, 0.5, 0.849], ["Ga", "1b", 0.5, 0.5, 0], ["Ga", "2g", 0, 0.5, 0.631]], "relaxed_in": "r²SCAN", "starting_structure": "a calculated one from the Alexandria database"}, "ground_state": {"method": "r²SCAN", "program": "our DFT code", "energy_above_hull_meV_per_atom": 93, "magnetic_order": "none"}, "notes_on_the_results": {"notes": ["Within 1.5 eV of the Fermi level the density of states, per eV and atom and averaged over about 0.1 eV, is highest (0.82) at +0.45 eV. It stays above half of that from −1.08 to +0.93 eV. Within 1.5 eV of the Fermi level it is lowest (0.35) at +1.10 eV."]}, "run_times": {"this_property": ["Our DFT code, r²SCAN single point with density of states (10 atoms, 324 k-points, 1,536-point k-mesh for the density of states): 57 s on 16 vCPUs (Intel Xeon)."]}}